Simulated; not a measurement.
{"formula": "Ag8SeF6", "space_group": "R-3", "property": "relaxed structure and formation energy", "method": {"name": "r²SCAN", "program": "dft", "known_error": "On oxides and halides in our tests, it missed measured formation enthalpies by 0.07 eV per atom and volumes by 1% on average. Its competing phases and elements may have used any of our builds. Put on one zero, their energies agreed within 0.13 meV per atom in nine of ten, but about one magnetic run in fifty ended in another state."}, "notes": ["DFT took every step of the relaxation. No distortion of lower symmetry was looked for, except any that an order of spins or orbitals brings, so the crystal may be unstable against one.", "The hull is built from a list of measured and predicted phases of these elements, in the same method. Most of those were relaxed by a learned potential and then loosely by DFT, which in a few left the potential's cell as it was.", "In our tests the cohesive energies of 22 transition metals missed by 0.4 eV per atom on average, and a compound carries its elements' errors in proportion.", "A label such as Ag1 counts that element's sites, in the structure's order.", "The formation energy is relative to fcc Ag, trigonal Se and F₂ molecules.", "Our list of phases has no other structure of this formula, so none was compared.", "r²SCAN puts Cu's and Ag's filled d levels too high, so such a compound's gap is typically 1 to 2 eV too narrow, and can close."], "caution": "Some of these results are doubtful; see the notes after them.", "values": {"formation_energy_eV_per_atom": -0.964, "energy_above_hull_meV_per_atom": 20, "cohesive_energy_eV_per_atom": 3.01, "band_gap_eV": 0.09, "gap_is_direct": false, "least_direct_gap_eV": 0.28, "density_g_per_cm3": 7.15, "volume_Å3_per_atom": 16.35, "magnetic_order": "none", "dimensions_of_bonding": 3, "is_polar": false, "nearest_neighbours_Å": {"Ag–F": 2.19, "Ag–Se": 2.56}, "neighbours": {"Ag1": "3 F at 2.29 Å and 4 Ag (3 at 2.84 and 1 at 3.01 Å)", "Ag2": "3 F (1 at 2.19, 1 at 2.48 and 1 at 2.51 Å), 1 Se at 2.56 Å and 2 Ag at 2.84 and 3.11 Å [AgF₃Se, with angles of 85 to 170°]", "Se": "6 Ag at 2.56 Å", "F": "4 Ag at 2.19 to 2.51 Å"}, "lowest_mixture_of_other_formulas": [{"formula": "Ag2F", "space_group": "P-3m1", "share_of_atoms": 0.629, "formation_energy_eV_per_atom": -0.847, "structure_is_from": "the Materials Project"}, {"formula": "Ag3SeF2", "space_group": "Immm", "share_of_atoms": 0.229, "formation_energy_eV_per_atom": -0.848, "structure_is_from": "Alexandria"}, {"formula": "SeF4", "space_group": "P2_12_12_1", "share_of_atoms": 0.143, "formation_energy_eV_per_atom": -1.802, "structure_is_from": "the Materials Project"}], "energy_above_that_mixture_meV_per_atom": 20}, "structure": {"cell": {"a": 9.432, "c": 9.549}, "sites": [["Ag", "6c", 0, 0, 0.3421], ["Ag", "18f", 0.0204, 0.2363, 0.1466], ["Se", "3a", 0, 0, 0], ["F", "18f", 0.0307, 0.2533, 0.6189]], "relaxed_in": "r²SCAN", "before_relaxation": {"source": "a calculated one from the Alexandria database", "space_group": "R-3", "cell": {"a": 9.289, "c": 10.462}, "sites": [["Ag", "6c", 0, 0, 0.3147], ["Ag", "18f", 0.0178, 0.2419, 0.137], ["Se", "3a", 0, 0, 0], ["F", "18f", 0.0268, 0.2521, 0.6157]]}}, "notes_on_the_results": {"notes": ["With a gap as narrow as this crystal's, r²SCAN can put the wrong valley lowest, as it does in Ge.", "In a separate calculation of its elastic constants at 0 K, a strain lowered the structure's energy, so it came out mechanically unstable. These values are for it undistorted.", "Through its 3 F, Ag1 shares corners with 9 Ag (Ag–F–Ag 107 to 127°). Through its 1 Se and 3 F, Ag2 shares edges with 2 Ag, and corners with 10 Ag (Ag–F/Se–Ag 93 to 180°).", "Started from a learned potential's guess instead, DFT relaxes the crystal into another form, which isn't clearly lower.", "No lower state came from starting with parallel or opposed spins.", "The band gap is indirect, from the zone-boundary point k = (0.5, 0, 0.5) to Γ. The least direct gap lies at Γ. Here k is in the reciprocal axes of the conventional cell."]}, "run_times": {"relaxation_and_ground_state": ["The learned potential PET-MAD, first guess at the structure, which DFT may not use (15 atoms): 14 s on 4 vCPUs (AMD EPYC).", "r²SCAN single point, 5 runs (15 atoms): from 12 s (50 k-points, spin-polarised) to 18 s (54 k-points, spin-polarised) on 4 vCPUs (AMD EPYC), summing to 77 s.", "r²SCAN single point, 16 runs: from 9 s (15 atoms, 175 k-points, spin-polarised, light settings) to 18 s (30 atoms, 98 k-points, spin-polarised, light settings) on 16 vCPUs (AMD EPYC), summing to 3.4 min.", "r²SCAN relaxation, 4 runs (15 atoms): from 9 s (160 k-points, 2 steps) to 26 s (160 k-points, 8 steps) on 16 vCPUs (AMD EPYC), summing to 60 s.", "r²SCAN single point with band energies, 2 runs (15 atoms, 196 k-points): 9 s (bands at 10 k-points) and 25 s (bands at 178 k-points) on 16 vCPUs (AMD EPYC).", "Together these used 85 vCPU-minutes."]}}